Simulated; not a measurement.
{"material": "amorphous SiO₂/largely crystalline HfO₂ with an oxide layer of 75% Ga and 25% Te", "family": "dipole layers between amorphous silica and largely crystalline hafnia", "design": {"dopant": "Te", "codopant": "Ga", "share": 75}, "added_cations_1e14_per_cm2": {"Ga": 5.44, "Te": 1.81}, "method": "Learned potentials made this structure. NEP89 quenched the two films, and PET-MAD relaxed them, and then, with every mass set to 25 u, melted the middle of the stack at 5000 K, held it at 3200 K for 4.5 ps, cooled it to 1400 K in 9 ps and then to 100 K, and relaxed it. r²SCAN at 500 eV (PAW, Γ point, dipole correction) then relaxed it for up to 12 steps, towards 0.12 eV/Å. Atoms tagged 0 stayed where the potentials put them, and those tagged 2 moved as one body. The undoped stacks' and crystalline oxides' values were calculated beforehand in the DFT code, with the same PAW files. A threshold shift is the vacuum step of a blank, which is the same stack with a layer of HfO₂, less this stack's.", "check_against_measurements": "This method missed its check: for six elements, differences between mean shifts were 0.32 V off, where 0.25 was allowed and predicting no change gives 0.44. That supports a large change's direction, and not its size. The other quantities are unchecked. No measured shift was compared for Ga. No measured shift was compared for Te.", "limits": "There is no silicon channel, gate metal or fixed charge, and the layer was put at the interface by hand. The potentials have no explicit long-range electrostatics. PET-MAD's energies favour large dipoles more than r²SCAN's do, so it probably exaggerates differences between layers. The slab's free faces can set its gap. The melt's height is fixed by an assumed volume for each oxide, which the added thickness mostly repeats.", "note": "This is one small glass. Its step scatters from glass to glass by 0.6 to 1.2 V, depending on the layer, so only the mean of many is a prediction. A state's shares are as the DFT code divides it among the atoms, and another division would give other shares.", "zero_of_the_shifts": "The blank only adds HfO₂ to HfO₂, which should shift nothing, yet its vacuum step lies 0.26 ± 0.05 V from that of the stack with no layer, for an unknown cause. So the zero of these shifts is unsure by about that much, and those from the blank were mostly more negative than the measured ones. This layer's mean shift is negative from the blank and positive from the stack with no layer, so the calculation doesn't show which way it moves a threshold.", "threshold_shift_of_all_cells_V": {"mean": -0.071, "standard_error": 0.067, "cells": 128, "mean_from_the_stack_with_no_layer": 0.193}, "r2SCAN": {"vacuum_step_hafnia_less_silica_eV": -1.585, "slab_gap_eV": 3.318, "highest_filled_state_shares": {"O": 0.95, "Si": 0.0, "Hf": 0.04, "Ga": 0.01, "Te": 0.0}, "lowest_empty_state_shares": {"O": 0.44, "Si": 0.02, "Hf": 0.42, "Ga": 0.05, "Te": 0.08}, "threshold_shift_V": -0.007, "largest_force_left_eV_per_angstrom": 0.077, "dopants": {"Ga": {"effective_coordination_number": 3.99, "oxygen_bond_angstrom": 1.848, "share_of_its_oxygens_on_Si": 0.35, "share_of_its_oxygens_on_Hf": 0.65}, "Te": {"effective_coordination_number": 3.34, "oxygen_bond_angstrom": 1.912, "share_of_its_oxygens_on_Si": 0.71, "share_of_its_oxygens_on_Hf": 0.14}}, "Si_O_Si_bridges": 40, "oxygens_on_one_Si": 16, "O_O_bonds": 0}, "structure_from_the_learned_potentials": {"cell_angstrom": [10.5, 10.5, 29.0], "elements": "O O O Si O Si O Si O O O Si Si O Si O Si O O Si O O O Si Si O O O Si Si O Si O Si O Si O Si O Si O O Si O Si O O O O Si O O O O O O O O O O Si O Si O Si O O O O O Si O O O O O Hf O Hf Hf Hf Hf O O O O Hf O O Hf O O Hf O O Hf O O Hf O O O Hf O O O O Hf O Hf Hf O O O Hf O Hf O Hf O Hf O O Hf O O O O O O O O O O Hf Hf O Hf O Hf O O Hf O O O O O Ga O Ga Te O Ga O O O O O Ga Ga O O Ga Te", "tags": "000101100101110000010110110111000110101010011011010010101100001101010001111121112211212122222212221121112121221222111212111222212112112122122112111111111111111111111", "positions_angstrom": [[5.747, 2.725, 7.668], [1.735, 3.892, 5.7], [0.318, 4.396, 7.846], [6.345, 2.961, 9.147], [6.294, 5.914, 7.529], [3.586, 3.688, 10.507], [0.168, 4.14, 10.526], [0.259, 4.372, 6.219], [9.318, 0.576, 5.438], [9.056, 3.217, 12.486], [5.131, 6.697, 5.433], [0.945, 9.088, 11.862], [0.997, 4.804, 9.278], [9.11, 2.746, 20.048], [8.843, 1.992, 6.098], [10.344, 5.91, 5.816], [7.461, 5.685, 8.631], [9.013, 8.357, 6.078], [1.593, 8.544, 7.802], [6.918, 8.268, 10.383], [6.5, 4.325, 5.478], [5.469, 8.79, 9.942], [3.032, 8.861, 15.814], [5.953, 2.95, 6.08], [1.468, 7.979, 9.321], [7.042, 7.979, 11.991], [3.918, 0.04, 8.665], [5.544, 5.614, 13.11], [0.054, 3.723, 12.113], [4.158, 8.925, 9.023], [9.634, 3.344, 5.608], [9.035, 6.769, 6.28], [1.346, 0.962, 8.471], [4.043, 4.95, 13.272], [7.694, 2.594, 17.76], [6.416, 5.857, 5.899], [0.469, 8.787, 10.32], [2.049, 9.017, 6.32], [6.988, 1.615, 9.768], [10.226, 0.905, 8.501], [7.231, 6.769, 9.825], [4.352, 7.884, 7.771], [3.193, 3.701, 6.428], [1.042, 6.425, 9.336], [7.441, 8.607, 16.446], [0.735, 9.336, 5.462], [2.958, 8.289, 9.898], [7.844, 10.199, 16.589], [9.304, 1.963, 7.667], [8.087, 0.644, 10.513], [8.743, 6.346, 7.853], [9.842, 10.011, 7.775], [3.169, 6.078, 14.115], [4.4, 3.028, 5.515], [7.864, 9.558, 10.149], [3.531, 5.275, 6.909], [5.135, 3.628, 10.009], [2.54, 4.307, 9.438], [7.236, 1.981, 5.763], [2.794, 10.474, 6.427], [9.833, 9.723, 6.174], [7.792, 6.409, 5.325], [8.367, 1.95, 13.292], [9.389, 1.306, 14.35], [3.943, 6.858, 6.535], [9.602, 0.981, 10.0], [7.516, 4.09, 8.948], [10.242, 9.397, 12.883], [2.828, 7.73, 5.722], [3.059, 2.506, 7.55], [2.815, 0.906, 7.78], [7.938, 0.898, 12.099], [3.466, 10.197, 18.363], [2.839, 4.738, 16.492], [8.568, 7.868, 15.52], [2.143, 8.092, 20.023], [0.47, 5.555, 23.245], [1.952, 10.399, 11.751], [7.565, 6.852, 19.548], [9.66, 9.477, 17.84], [2.221, 8.22, 22.14], [7.469, 5.556, 23.245], [1.539, 5.322, 18.994], [0.877, 0.028, 18.346], [7.47, 6.808, 21.661], [2.691, 2.03, 16.704], [9.219, 8.219, 22.143], [1.79, 0.546, 14.509], [7.467, 4.084, 21.857], [5.716, 2.968, 22.147], [0.468, 9.334, 21.857], [9.218, 4.408, 23.672], [7.47, 0.304, 23.251], [7.467, 1.557, 21.669], [4.906, 8.411, 13.57], [0.469, 0.303, 23.251], [5.724, 9.656, 23.672], [2.219, 4.406, 23.675], [2.148, 3.687, 18.177], [4.069, 3.393, 18.614], [7.472, 9.337, 21.854], [5.773, 7.822, 19.939], [7.198, 1.234, 19.54], [5.579, 3.383, 16.364], [5.714, 1.6, 23.623], [0.234, 2.889, 18.07], [2.217, 6.848, 23.613], [0.474, 6.85, 19.586], [5.719, 6.851, 23.615], [3.968, 5.556, 23.243], [2.099, 0.079, 16.606], [3.966, 4.082, 21.855], [9.217, 9.655, 23.675], [9.22, 1.598, 23.623], [2.76, 6.731, 16.111], [9.281, 8.112, 20.01], [0.204, 1.52, 19.576], [2.216, 1.596, 23.626], [6.639, 1.589, 16.082], [5.716, 4.41, 23.669], [4.233, 1.37, 19.414], [5.935, 2.794, 20.03], [5.084, 0.574, 15.347], [2.217, 2.965, 22.15], [0.469, 6.807, 21.66], [3.969, 6.808, 21.66], [2.221, 9.654, 23.67], [2.152, 2.278, 19.827], [9.221, 6.849, 23.617], [5.708, 1.264, 17.982], [5.648, 0.1, 20.131], [0.469, 1.556, 21.668], [3.484, 4.732, 11.779], [7.123, 2.295, 14.259], [9.217, 2.968, 22.149], [3.953, 8.427, 19.242], [3.966, 1.557, 21.668], [5.722, 8.22, 22.141], [9.42, 5.1, 16.681], [3.971, 0.303, 23.25], [3.974, 9.336, 21.857], [6.989, 5.133, 18.583], [8.995, 4.075, 18.279], [0.469, 4.083, 21.858], [0.164, 7.662, 17.704], [3.659, 7.177, 17.805], [0.931, 6.844, 15.232], [1.747, 7.787, 12.381], [9.864, 6.745, 16.204], [0.426, 4.992, 13.021], [4.688, 9.354, 15.168], [2.611, 1.404, 12.69], [0.171, 9.9, 16.107], [0.019, 10.446, 14.33], [3.916, 3.539, 14.032], [7.854, 8.101, 17.939], [5.937, 8.27, 16.035], [3.169, 2.191, 10.933], [1.023, 2.446, 12.531], [1.353, 6.434, 13.433], [5.873, 3.687, 18.242], [9.301, 5.615, 19.564], [9.0, 0.274, 19.229], [3.836, 3.237, 15.827], [6.391, 7.27, 13.587]]}, "structure_after_r2SCAN": {"cell_angstrom": [10.5, 10.5, 29.0], "elements": "O O O Si O Si O Si O O O Si Si O Si O Si O O Si O O O Si Si O O O Si Si O Si O Si O Si O Si O Si O O Si O Si O O O O Si O O O O O O O O O O Si O Si O Si O O O O O Si O O O O O Hf O Hf Hf Hf Hf O O O O Hf O O Hf O O Hf O O Hf O O Hf O O O Hf O O O O Hf O Hf Hf O O O Hf O Hf O Hf O Hf O O Hf O O O O O O O O O O Hf Hf O Hf O Hf O O Hf O O O O O Ga O Ga Te O Ga O O O O O Ga Ga O O Ga Te", "tags": "000101100101110000010110110111000110101010011011010010101100001101010001111121112211212122222212221121112121221222111212111222212112112122122112111111111111111111111", "positions_angstrom": [[5.747, 2.725, 7.668], [1.735, 3.892, 5.7], [0.318, 4.396, 7.846], [6.339, 2.973, 9.144], [6.294, 5.914, 7.529], [3.572, 3.769, 10.44], [0.211, 4.151, 10.488], [0.259, 4.372, 6.219], [9.318, 0.576, 5.438], [9.06, 3.317, 12.422], [5.131, 6.697, 5.433], [0.925, 9.225, 11.813], [1.008, 4.845, 9.249], [9.087, 2.874, 19.916], [8.843, 1.992, 6.098], [10.344, 5.91, 5.816], [7.461, 5.685, 8.631], [9.013, 8.357, 6.078], [1.593, 8.544, 7.802], [6.925, 8.279, 10.384], [6.5, 4.325, 5.478], [5.467, 8.783, 9.953], [3.021, 8.984, 15.684], [5.953, 2.95, 6.08], [1.464, 8.004, 9.323], [7.104, 7.977, 11.987], [3.918, 0.04, 8.665], [5.52, 5.674, 12.981], [0.073, 3.798, 12.079], [4.163, 8.924, 9.025], [9.634, 3.344, 5.608], [9.035, 6.769, 6.28], [1.346, 0.962, 8.471], [4.017, 5.047, 13.172], [7.686, 2.708, 17.63], [6.416, 5.857, 5.899], [0.466, 8.848, 10.286], [2.049, 9.017, 6.32], [6.974, 1.624, 9.758], [10.226, 0.905, 8.501], [7.23, 6.781, 9.816], [4.352, 7.884, 7.771], [3.193, 3.701, 6.428], [0.999, 6.462, 9.349], [7.418, 8.759, 16.339], [0.735, 9.336, 5.462], [2.958, 8.285, 9.898], [7.803, 10.352, 16.492], [9.304, 1.963, 7.667], [8.084, 0.669, 10.508], [8.743, 6.346, 7.853], [9.842, 10.011, 7.775], [3.173, 6.188, 14.027], [4.4, 3.028, 5.515], [7.852, 9.587, 10.153], [3.531, 5.275, 6.909], [5.135, 3.661, 9.996], [2.567, 4.397, 9.344], [7.236, 1.981, 5.763], [2.794, 10.474, 6.427], [9.833, 9.723, 6.174], [7.792, 6.409, 5.325], [8.337, 2.082, 13.236], [9.321, 1.459, 14.349], [3.943, 6.858, 6.535], [9.603, 0.996, 9.998], [7.516, 4.09, 8.948], [10.208, 9.591, 12.791], [2.828, 7.73, 5.722], [3.059, 2.506, 7.55], [2.815, 0.906, 7.78], [7.939, 0.978, 12.084], [3.439, 10.322, 18.246], [2.849, 4.862, 16.372], [8.562, 8.059, 15.406], [2.124, 8.212, 19.894], [0.45, 5.662, 23.112], [1.934, 10.526, 11.649], [7.544, 6.968, 19.419], [9.644, 9.619, 17.719], [2.201, 8.326, 22.007], [7.449, 5.663, 23.112], [1.515, 5.488, 18.785], [0.862, 0.158, 18.235], [7.451, 6.915, 21.528], [2.686, 2.145, 16.602], [9.2, 8.326, 22.01], [1.786, 0.68, 14.4], [7.448, 4.191, 21.724], [5.697, 3.075, 22.014], [0.449, 9.441, 21.724], [9.198, 4.515, 23.539], [7.451, 0.41, 23.118], [7.448, 1.664, 21.536], [4.951, 8.454, 13.471], [0.45, 0.409, 23.118], [5.704, 9.763, 23.539], [2.2, 4.513, 23.541], [2.133, 3.822, 18.048], [4.052, 3.532, 18.495], [7.452, 9.444, 21.72], [5.763, 7.93, 19.814], [7.177, 1.352, 19.411], [5.57, 3.522, 16.244], [5.694, 1.707, 23.49], [0.22, 3.033, 17.938], [2.198, 6.955, 23.479], [0.454, 6.985, 19.457], [5.699, 6.958, 23.481], [3.948, 5.662, 23.11], [2.104, 0.197, 16.496], [3.946, 4.189, 21.721], [9.198, 9.761, 23.542], [9.201, 1.705, 23.49], [2.735, 6.861, 16.019], [9.26, 8.233, 19.88], [0.184, 1.657, 19.44], [2.197, 1.703, 23.492], [6.624, 1.713, 15.962], [5.697, 4.517, 23.536], [4.204, 1.501, 19.274], [5.922, 2.913, 19.901], [5.076, 0.685, 15.221], [2.197, 3.072, 22.016], [0.449, 6.914, 21.526], [3.95, 6.915, 21.526], [2.202, 9.76, 23.537], [2.131, 2.424, 19.702], [9.202, 6.956, 23.484], [5.672, 1.408, 17.843], [5.618, 0.21, 19.975], [0.449, 1.662, 21.534], [3.438, 4.834, 11.688], [7.064, 2.478, 14.138], [9.198, 3.074, 22.015], [3.947, 8.564, 19.144], [3.946, 1.663, 21.534], [5.702, 8.326, 22.007], [9.349, 5.253, 16.54], [3.952, 0.41, 23.117], [3.954, 9.442, 21.723], [6.97, 5.246, 18.465], [8.978, 4.206, 18.136], [0.45, 4.189, 21.724], [0.144, 7.798, 17.576], [3.66, 7.334, 17.69], [0.914, 6.944, 15.15], [1.733, 7.96, 12.398], [9.827, 6.896, 16.084], [0.418, 5.108, 12.939], [4.677, 9.463, 15.016], [2.624, 1.49, 12.615], [0.168, 10.042, 16.0], [-0.01, 10.628, 14.242], [3.882, 3.634, 13.925], [7.833, 8.22, 17.815], [5.922, 8.406, 15.925], [3.095, 2.292, 10.856], [1.042, 2.548, 12.555], [1.349, 6.542, 13.357], [5.853, 3.808, 18.12], [9.289, 5.741, 19.418], [8.987, 0.412, 19.106], [3.828, 3.35, 15.72], [6.396, 7.272, 13.549]]}, "run_times": ["melt and quench of 2 cells with the learned potential PET-MAD, 64 runs (165 atoms): 2,039 to 6,008 s each on 4 vCPUs (AMD EPYC, Intel Xeon).", "r²SCAN relaxation, 128 runs (165 atoms): 120 to 684 s each on 16 vCPUs (AMD EPYC, Intel Xeon).", "HSE06 single point, 4 runs (165 atoms): 611 to 783 s each on 16 vCPUs (AMD EPYC)."]}